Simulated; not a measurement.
{"formula": "Cu10Co4MnSn5S20", "space_group": "I-4", "property": "Mössbauer parameters", "of": {"nucleus": "119Sn"}, "method": {"name": "r²SCAN", "program": "dft", "known_error": "In our tests its isomer shifts missed 27 measured ones by 0.12 mm/s on average, and its splittings were typically a quarter off, and too large for tin(II)."}, "notes": ["The parameters are for atoms at rest. Velocities are for the γ ray of 23.87 keV. The splitting has the sign of eQVzz, for the excited level's tabulated quadrupole moment Q of −132 mb (Stone, IAEA, INDC(NDS)-0833, 2021). A site's number counts its element's sites in the structure's order.", "The hyperfine field rests on the calculated magnetic order, leaves out its orbital and dipolar parts, and isn't given as a value. At Sb in Pd₂MnSb it was 15% too large (Phys. Rev. C 13, OSTI 7362589).", "The isomer shift is against CaSnO₃ or SnO₂, from the density at the nucleus by a straight line that is fitted to the measured shifts of 27 sites. How well it ranks similar crystals hasn't been tested.", "Spin–orbit coupling is left out, which can move the gradients at and beside Sn. In our tests it moved some heavy elements' by next to nothing, and Bi's in Bi₂Se₃ by over half.", "The gradients are those of the magnetic state, whose order, uneven filling of the orbitals or slight distortion can give a site a gradient or an asymmetry that the structure's symmetry forbids.", "The remaining notes are on the crystal's structure and ground state.", "r²SCAN can choose the wrong magnetic order, or give one to a crystal that really has none."], "caution": "The crystal's structure or ground state is in some doubt; see the notes after the results.", "values": {"sites": {"Sn1": {"isomer_shift_mm_per_s": 1.7, "quadrupole_splitting_mm_per_s": 0.02, "Vzz_1e21_V_per_m2": -0.24, "asymmetry": 0, "Vzz_axis": "along c", "contact_hyperfine_field_T": null}, "Sn2": {"isomer_shift_mm_per_s": 1.7, "quadrupole_splitting_mm_per_s": 0.02, "Vzz_1e21_V_per_m2": -0.23, "asymmetry": 0.55, "Vzz_axis": "along c", "contact_hyperfine_field_T": null}, "Sn3": {"isomer_shift_mm_per_s": 1.67, "quadrupole_splitting_mm_per_s": -0.11, "Vzz_1e21_V_per_m2": 1.34, "asymmetry": 0.21, "Vzz_axis": "at right angles to c", "contact_hyperfine_field_T": null}}, "mean_isomer_shift_mm_per_s": 1.69}, "structure": {"cell": {"a": 5.385, "c": 54.029}, "sites": [["Cu", "2a", 0, 0, 0], ["Cu", "2c", 0, 0.5, 0.25], ["Cu", "4e", 0, 0, 0.2003], ["Cu", "4e", 0, 0, 0.3987], ["Cu", "4f", 0, 0.5, 0.0515], ["Cu", "4f", 0, 0.5, 0.6507], ["Co", "4e", 0, 0, 0.101], ["Co", "4e", 0, 0, 0.2996], ["Mn", "2b", 0, 0, 0.5], ["Sn", "2d", 0, 0.5, 0.75], ["Sn", "4f", 0, 0.5, 0.1507], ["Sn", "4f", 0, 0.5, 0.5514], ["S", "8g", 0.2309, 0.2535, 0.0254], ["S", "8g", 0.2371, 0.7391, 0.2761], ["S", "8g", 0.2369, 0.7392, 0.6768], ["S", "8g", 0.2367, 0.7397, 0.8754], ["S", "8g", 0.2384, 0.7383, 0.0776]], "relaxed_in": "r²SCAN", "starting_structure": "a calculated one from the Materials Project"}, "ground_state": {"method": "r²SCAN", "program": "dft", "energy_above_hull_meV_per_atom": 0, "magnetic_order": "antiferromagnetic"}, "notes_on_the_results": {"notes": ["At Sn1 the calculation gives a contact hyperfine field of zero.", "At Sn2 the calculation gives a contact hyperfine field of size 0.2 T.", "At Sn3 the calculation gives a contact hyperfine field of size 14.2 T.", "By Löwdin's projections, Sn1's valence shell holds 1.26 s and 1.96 p electrons, of which the p orbital along the axis of Vzz holds 0.66 electrons, and the two across it 0.65 each on average; Sn2's valence shell holds 1.26 s and 1.96 p electrons, of which the p orbital along the axis of Vzz holds 0.66 electrons, and the two across it 0.65 each on average; Sn3's valence shell holds 1.25 s and 1.97 p electrons, of which the p orbital along the axis of Vzz holds 0.65 electrons, and the two across it 0.66 each on average. These counts move charge from anions to cations, so they compare only between sites with like neighbours, and to about 0.03 electron. In our tests an imbalance of under 0.2 electron followed the gradient poorly. In a few test crystals an s electron was worth about +3.6 mm/s of shift, and a p electron −0.4.", "The remaining notes are on the crystal's structure and ground state.", "Without a U, the gap in r²SCAN of a compound with moments on an open d shell can be several times too narrow."]}, "run_times": {"this_property": ["r²SCAN single point with electric field gradients (80 atoms, 50 k-points, spin-polarised): 25 min on 16 vCPUs (AMD EPYC).", "r²SCAN single point (80 atoms, 50 k-points, spin-polarised): 25 min on 16 vCPUs (AMD EPYC).", "Together these used 13 vCPU-hours."]}}